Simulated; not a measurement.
{"formula": "Ag3Bi3ZrSe8", "space_group": "R-3m", "property": "spin–orbit splittings at the band edges", "method": {"name": "r²SCAN with spin–orbit coupling", "program": "dft", "known_error": "In our tests on 11 semiconductors with no atom heavier than tellurium, r²SCAN's split-off energies were typically 5% under the measured ones (in Carrier and Wei, arXiv:cond-mat/0403409), while its gaps are usually too narrow, and its spin splittings have had only one test against measurement (Sakano et al., arXiv:1205.3005)."}, "notes": ["The bands, and so the gap, were made self-consistent with spin–orbit coupling, with no atom moved.", "The crystal has an inversion, which with time reversal keeps every level twofold, so no band's spins are split.", "Coordinates of k are in the reciprocal axes of the conventional cell.", "The remaining notes are on the crystal's structure and ground state.", "r²SCAN+rVV10 puts Cu's and Ag's filled d levels too high, so such a compound's gap is typically 0.6 to 1.1 eV too narrow, and can close.", "With spin–orbit coupling a gap in r²SCAN+rVV10 is usually too narrow, so it needn't be nearer the real one than the gap without."], "caution": "Some of these results are doubtful; see the notes after them.", "values": {"r²SCAN_gap_without_the_coupling_eV": 0.69, "r²SCAN_gap_with_the_coupling_eV": 0.39, "valence_top_at": "zone-boundary point k = (0, 0.5, 1)", "conduction_bottom_at": "Γ", "valence_spin_splitting_meV": 0, "valence_spin_splitting_coefficient_α_eV_Å": 0, "conduction_spin_splitting_meV": 0, "conduction_spin_splitting_coefficient_α_eV_Å": 0}, "structure": {"cell": {"a": 8.234, "c": 19.555}, "sites": [["Ag", "9d", 0.5, 0, 0.5], ["Bi", "9e", 0.5, 0, 0], ["Zr", "3a", 0, 0, 0], ["Se", "6c", 0, 0, 0.2441], ["Se", "18h", 0.156, 0.844, 0.0812]], "relaxed_in": "r²SCAN+rVV10", "starting_structure": "a calculated one from the Alexandria database"}, "ground_state": {"method": "r²SCAN+rVV10", "program": "dft", "energy_above_hull_meV_per_atom": 25, "magnetic_order": "none"}, "notes_on_the_results": {"notes": ["In so narrow a gap the coupling may have inverted the bands, which this calculation doesn't check.", "Without the coupling, the conduction edge at the zone-boundary point k = (0.5, 0, 0.5) has three levels within 275 meV. With it, the second pair of levels there lies 143 meV higher than the first, and the third 342 meV higher. The closest fit to one threefold level has a split-off energy of 163 meV. That doesn't count as a value, since without the coupling another level lies only 293 meV beyond them, and may be among those pairs.", "Without the coupling, the valence edge isn't a threefold level that lies clear of the other bands, so it gets no split-off energy."]}, "run_times": {"this_property": ["r²SCAN single point, 2 runs (15 atoms): 9 s (3×3×3 k-mesh) and 16 s (5×5×5 k-mesh) on 4 vCPUs (AMD EPYC).", "r²SCAN single point with band energies, 2 runs (15 atoms, 4×4×4 k-mesh): 11 s (bands at 40 k-points) and 14 s (bands at 62 k-points) on 16 vCPUs (AMD EPYC).", "r²SCAN+SOC single point with band energies (15 atoms, 50 k-points, with a search for the band edges over many further k-points): 23 s on 16 vCPUs (AMD EPYC).", "Together these used 14 vCPU-minutes."]}}